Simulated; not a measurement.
{"formula": "AlVWO6", "space_group": "P-31c", "property": "effective masses", "method": {"name": "r²SCAN+U without spin–orbit coupling or phonons, as the bare bands' conductivity masses, averaged over each edge's carriers at 300 K", "program": "The DFT code and BoltzTraP2 26.3.1"}, "notes": ["A carrier's mass is the harmonic mean over directions.", "The distance to the next band is the least at one k-point, among the states within 0.1 eV of the edge.", "The moments are held in their order, which a real crystal may have lost at 300 K. Another order, even of nearly the same energy, can halve or double a heavy mass.", "These masses can depend strongly on the U, and with the same U two codes differed by a quarter in one of our tests. Real carriers in such a crystal may hop as small polarons, which are left out.", "The remaining notes are on the crystal's structure and ground state.", "In our tests on oxides, the gap in r²SCAN with a U missed measured ones by 0.5 eV on average, and was about as often too wide as too narrow.", "r²SCAN+U can choose the wrong magnetic order, or give one to a crystal that really has none."], "caution": "Some of these results are doubtful; see the notes after them.", "structure": {"cell": {"a": 4.907, "c": 8.76}, "sites": [["Al", "2c", "1/3", "2/3", 0.25], ["V", "2b", 0, 0, 0], ["W", "2d", "2/3", "1/3", 0.25], ["O", "12i", 0.0028, 0.3464, 0.1327]], "relaxed_in": "r²SCAN+U (U = 1 eV on V and 3 eV on W)", "starting_structure": "a calculated one from the Alexandria database"}, "values": {"electron_mass_mₑ": 3.0, "electron_masses_by_direction_mₑ": {"in the ab plane": 2.6, "along c": 4.4}, "electron_density_of_states_mass_mₑ": 5.1, "effective_density_of_conduction_states_at_300_K_per_cm3": 2.9e+20, "conduction_bottom_at": "Γ", "distance_to_the_next_conduction_band_of_its_spin_eV": 0.53, "hole_mass_mₑ": 4.6, "hole_masses_by_direction_mₑ": {"in the ab plane": 3.2, "along c": 34}, "hole_density_of_states_mass_mₑ": 9.0, "effective_density_of_valence_states_at_300_K_per_cm3": 6.8e+20, "valence_top_at": "L", "distance_to_the_next_valence_band_of_its_spin_eV": 0.11}, "ground_state": {"method": "r²SCAN+U", "program": "dft", "energy_above_hull_meV_per_atom": 84, "magnetic_order": "antiferromagnetic"}, "notes_on_the_results": {"notes": ["HSE06 puts the conduction bottom at M, so the electrons' masses may differ from these.", "The gap of these bands, 1.36 eV, is well under HSE06's, 2.56, but HSE06 can overstate the gaps of such compounds, so either may be the nearer."], "on_the_method": {"known_error": "We have no test on magnets or on bands as narrow as its electrons' and holes', whose masses depend strongly on the functional and the U, and whose real carriers often hop as small polarons."}}, "run_times": {"this_property": ["r²SCAN+U single point with band energies, 4 runs (18 atoms, 320 k-points, spin-polarised): from 18 s (bands at 73 k-points) to 35 s (bands at 320 k-points) on 16 vCPUs (AMD EPYC), summing to 1.8 min.", "BoltzTraP2, band interpolation and Boltzmann transport (18 atoms, 6 bands, 320 irreducible k-points): 6 s on 4 vCPUs (Intel Xeon).", "Together these used 29 vCPU-minutes."]}}